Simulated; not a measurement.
{"formula": "PtAg6Au8", "space_group": "R-3", "property": "Bader charges", "method": {"name": "r²SCAN, with Bader's analysis of the density", "program": "our DFT code", "known_error": "In our tests on over 100 crystals, our DFT code's and VASP's mean charges of an element differed by 0.01 e in the median, and by about 0.3 e at most, in perchlorates, where our DFT code's match a calculation with all the electrons."}, "notes": ["Sites are numbered by element in the order of the structure's list, and are given only where an element's atoms differ by 0.05 e or more.", "A Bader charge is not an oxidation state: in a salt it's usually smaller, and in an alloy it also counts how the atoms share the space.", "Our own script averages the atoms' charges, and gives any maximum of the density on a bond between two like atoms of a non-metal or metalloid to those atoms.", "Electrons between the atoms, as in an electride, count as an atom's unless the density has a maximum there.", "The values leave out spin–orbit coupling."], "values": {"mean_charges_e": {"Pt": -0.31, "Ag": 0.21, "Au": -0.12}, "charges_of_unlike_sites_e": {"Au1": -0.18, "Au2": -0.1}, "mean_basin_volumes_Å3": {"Pt": 17.9, "Ag": 16.3, "Au": 18.6}}, "structure": {"cell": {"a": 7.224, "c": 17.584}, "sites": [["Pt", "3a", 0, 0, 0], ["Ag", "18f", 0.0206, 0.2448, 0.7081], ["Au", "6c", 0, 0, 0.4195], ["Au", "18f", 0.0545, 0.8027, 0.1326]], "relaxed_in": "r²SCAN", "starting_structure": "a calculated one from the Alexandria database"}, "ground_state": {"method": "r²SCAN", "program": "our DFT code", "energy_above_hull_meV_per_atom": 64, "magnetic_order": "none"}, "run_times": {"this_property": ["Our DFT code, r²SCAN single point with Bader charges (15 atoms, 7×7×7 k-mesh): 23 s on 16 vCPUs (Intel Xeon)."]}}